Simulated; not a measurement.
{"formula": "BiCu3S3", "space_group": "P2_12_12_1", "property": "each d shell's own U and V, and the gap and moments with them", "method": {"name": "linear response for U and V, starting from the crystal as relaxed in r²SCAN", "program": "dft", "settings": {"element": "Cu"}, "run_in": "PBEsol+U+V", "as_run": ["Linear response in the DFT code, in PBEsol, gives this crystal no U. Cu has a full d shell, with every orbital at least 96% filled, and a full shell barely responds to a shift of its levels, so that a U from it would mean nothing."], "in_general": "U, the repulsion within a d shell, and V, that with the ligands' p shells, come from their occupations' response to shifted levels, self-consistently in PBEsol, on the ground state's structure and magnetic order. A U belongs to its functional and orbitals, here the 2+ ions'. Gaps missed measured ones by 0.7 eV on average. A 3d oxide's valence top can be falsely O p, as in LiCoO₂. The DFT code calculates the states, their responses and each U and V. Our own scripts take means, gaps and orbitals' shares from its outputs, and the middle of any V that it gives only as a range."}, "values": {"mean_U_by_linear_response_in_eV": null, "mean_V_to_the_ligands_by_linear_response_in_eV": null, "band_gap_by_PBEsol+U+V_in_eV": null, "largest_moment_of_an_atom_by_PBEsol+U+V_in_μB": null, "d_share_of_the_valence-band_top_by_PBEsol+U+V_in_%": null}, "structure": {"cell": {"a": 6.659, "b": 7.73, "c": 10.46}, "sites": [["Bi", "4a", 0.1232, 0.1961, 0.263], ["Cu", "4a", 0.0256, 0.5599, 0.5417], ["Cu", "4a", 0.0645, 0.1734, 0.5962], ["Cu", "4a", 0.1282, 0.3637, 0.9145], ["S", "4a", 0.0932, 0.8088, 0.4271], ["S", "4a", 0.1019, 0.8271, 0.0585], ["S", "4a", 0.118, 0.5514, 0.7491]], "relaxed_in": "r²SCAN", "starting_structure": "a measured one from the Crystallography Open Database"}, "notes_on_the_results": {"notes": ["Linear response in the DFT code, in PBEsol, gives this crystal no U. Cu has a full d shell, with every orbital at least 96% filled, and a full shell barely responds to a shift of its levels, so that a U from it would mean nothing."]}, "run_times": {"this_calculation": ["PBEsol+U+V ground state (28 atoms, 2×2×2 k-mesh): 11 s on 60 vCPUs (AMD EPYC)."]}}